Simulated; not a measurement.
{"formula": "La2Ti3O9", "space_group": "C2/m", "property": "surface energy and band edges", "of": {"face": "(2 0 -1)", "terminations": ["half a plane of O, with LaO at 0.69 Å beneath it as cut", "half a plane of O, with Ti at 0.10 Å and O at 0.47 Å beneath it as cut"]}, "method": {"name": "r²SCAN on a slab", "program": "dft"}, "notes": ["The cut leaves half of one plane on each side, and a face that ends in a whole plane can have very different values.", "The cut breaks 17.7 La–O (2.55 to 2.80 Å) and 11.1 Ti–O (1.94 to 2.09 Å) bonds per nm², for the two new faces together.", "The slab's two sides differ, so its energy and stress are their means, and any pair of numbers is in the order of the terminations.", "The slab is bare and stoichiometric. A learned potential (PET-OMat) chose its cut.", "The remaining notes are on the crystal's structure and ground state.", "The gap in r²SCAN is typically 20 to 30% too narrow, by our tests."], "caution": "Some of these results are doubtful; see the notes after them.", "structure": {"cell": {"a": 16.408, "b": 5.463, "c": 9.528, "beta": 125}, "sites": [["La", "2a", 0, 0, 0], ["La", "2d", 0, 0.5, 0.5], ["La", "4i", 0.1683, 0, 0.5017], ["Ti", "4i", 0.0907, 0, 0.76], ["Ti", "4i", 0.2477, 0, 0.2323], ["Ti", "4i", 0.4182, 0, 0.7553], ["O", "2b", 0, 0.5, 0], ["O", "2c", 0, 0, 0.5], ["O", "4i", 0.1543, 0, 0.9972], ["O", "4i", 0.3293, 0, 0.5001], ["O", "8j", 0.0083, 0.242, 0.2669], ["O", "8j", 0.1591, 0.2511, 0.7263], ["O", "8j", 0.1665, 0.2397, 0.2588]], "relaxed_in": "r²SCAN", "starting_structure": "a calculated one from the Materials Project", "slab": {"atoms": 84, "thickness_A": 23.2, "surface_cell": {"a": 5.46, "b": 8.71, "gamma": 71.7}}}, "values": {"mean_surface_energy_J_per_m2": null, "ionisation_energy_eV": null, "electron_affinity_eV": null}, "ground_state": {"method": "r²SCAN", "program": "dft", "energy_above_hull_meV_per_atom": 31, "magnetic_order": "none"}, "notes_on_the_results": {"notes": ["As cut, the slab has an electric field inside, from a polar cut or from charge that passes between its sides, and it wasn't relaxed. Another termination of this face needn't have one. Such a field tilts a slab's levels, and makes its energy depend on its thickness. So its figures are unreliable, and none is given as a value."], "on_the_method": {"known_error": "None applies, since it gives no value."}}, "run_times": {"this_property": ["The learned potential PET-OMat, first guess at the structure, which DFT may not use (28 atoms): 9 s on 4 vCPUs (AMD EPYC).", "The learned potential PET-OMat, screening and relaxations of candidate slabs, 6 runs (at most 128 atoms): from 2.0 min (1 face) to 15 min (16 faces) on 16 vCPUs, summing to 31 min.", "r²SCAN single point, 28 runs: from 28 s (84 atoms, 4 k-points, cell with vacuum) to 13 min (140 atoms, 49 k-points, cell with vacuum) on 16 vCPUs (AMD EPYC), summing to 89 min.", "r²SCAN single point, 3 runs (28 atoms): from 30 s (48 k-points) to 40 s (54 k-points) on 4 vCPUs (AMD EPYC), summing to 1.7 min.", "r²SCAN single point, 3 runs (28 atoms): from 28 s to 40 s (both of those: 42 k-points) on 4 vCPUs, summing to 1.7 min.", "r²SCAN relaxation in a fixed cell, 6 runs (4 k-points, cell with vacuum): from 34 s (84 atoms, 9 steps) to 5.5 min (168 atoms, 12 steps) on 16 vCPUs (AMD EPYC), summing to 13 min.", "r²SCAN single point with band energies, 3 runs (cell with vacuum): from 4.1 min (168 atoms, 4 k-points, bands at 14 k-points) to 5.6 min (140 atoms, 9 k-points, bands at 20 k-points) on 16 vCPUs (AMD EPYC), summing to 14 min.", "r²SCAN single point with band energies, 2 runs (28 atoms, bands at 1 k-point): 11 s (36 k-points) and 11 s (30 k-points) on 4 vCPUs (AMD EPYC).", "HSE06 single point with band energies (28 atoms, 36 k-points, bands at 3 k-points): 46 s on 16 vCPUs (AMD EPYC).", "HSE06 single point, 3 runs (4 k-points, cell with vacuum): from 2.6 min (84 atoms) to 5.3 min (112 atoms) on 16 vCPUs (AMD EPYC), summing to 11 min.", "Together these used 42 vCPU-hours.", "These runs were for 8 cuts of its faces together."]}}